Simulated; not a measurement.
{"formula": "Sc4Co2NiIr", "space_group": "R-3m", "property": "Mössbauer parameters", "of": {"nucleus": "193Ir"}, "method": {"name": "r²SCAN", "program": "dft", "known_error": "These runs use the DFT code's usual PAW data, as the ground state did."}, "notes": ["The hyperfine field rests on the calculated magnetic order, leaves out its orbital and dipolar parts, which can be as large, and isn't given as a value. It has hardly been tested at this nucleus, and may be several times off.", "Spin–orbit coupling is left out, which can move the gradients at and beside Ir. In our tests it moved some heavy elements' by next to nothing, and Bi's in Bi₂Se₃ by over half.", "The gradients are those of the magnetic state, whose order, uneven filling of the orbitals or slight distortion can give a site a gradient or an asymmetry that the structure's symmetry forbids.", "The remaining notes are on the crystal's structure and ground state.", "r²SCAN puts the magnetic metals Cr, Fe and Co too low in energy beside many of their compounds, so one that has been made can seem unstable, most of all where that element is among its competing phases.", "r²SCAN can give a metal moments that are too large, or that the real one lacks, and can choose the wrong order."], "caution": "The crystal's structure or ground state is in some doubt; see the notes after the results.", "structure": {"cell": {"a": 4.488, "c": 21.999}, "sites": [["Sc", "6c", 0, 0, 0.1248], ["Sc", "6c", 0, 0, 0.3749], ["Co", "6c", 0, 0, 0.2503], ["Ni", "3a", 0, 0, 0], ["Ir", "3b", 0, 0, 0.5]], "relaxed_in": "r²SCAN", "starting_structure": "a calculated one from the Alexandria database"}, "values": {"sites": {"Ir": {"isomer_shift_mm_per_s": 2.12, "quadrupole_splitting_mm_per_s": -0.04, "Vzz_1e21_V_per_m2": -0.28, "asymmetry": 0, "Vzz_axis": "along c (towards a neighbouring Sc)", "contact_hyperfine_field_T": null}}}, "ground_state": {"method": "r²SCAN", "program": "dft", "energy_above_hull_meV_per_atom": 9, "magnetic_order": "ferromagnetic", "kind_of_order_is_decided_in_this_method": false}, "notes_on_the_results": {"notes": ["The parameters are for atoms at rest. Velocities are for the γ ray of 73 keV. The splitting has the sign of eQVzz, for the ground level's tabulated quadrupole moment Q of +751 mb (Stone, IAEA, INDC(NDS)-0833, 2021).", "At Ir, a coarser mesh of k-points changes the quadrupole splitting by 0.01 mm/s.", "At Ir the calculation gives a contact hyperfine field of +96.2 T, counted as positive along the crystal's net spin moment.", "By Löwdin's projections in the DFT code, Ir's d orbitals hold 8.15 electrons, and dxy + dx²−y² − (dxz + dyz)/2 − dz² is +0.01, with z along the axis of Vzz. These counts move charge from anions to cations, so they compare only between sites with like neighbours, and to about 0.03 electron. A positive imbalance makes Vzz more positive, but uneven p orbitals, which aren't counted, often outweigh it.", "The isomer shift is against Ir metal, from the density at the nucleus by a straight line that is fitted to the measured shifts of 7 sites. So few sites make the known error itself unsure, and five of them are complex ions, which we calculated in salts of our own choice.", "The remaining notes are on the crystal's structure and ground state.", "The magnetic order is undecided, since the lowest states are too close to rank with confidence."]}, "run_times": {"this_property": ["r²SCAN single point with electric field gradients (8 atoms, 2,916 k-points, spin-polarised): 38 s on 16 vCPUs (Intel Xeon).", "r²SCAN single point with electric field gradients on a coarser k-mesh as a check (8 atoms, 1,372 k-points, spin-polarised): 3.1 min on 4 vCPUs (Intel Xeon).", "r²SCAN single point (8 atoms, 864 k-points, spin-polarised): 24 s on 16 vCPUs (AMD EPYC).", "Together these used 29 vCPU-minutes."]}}